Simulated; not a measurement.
{"formula": "Zn11GaSn", "space_group": "C2/m", "property": "Mössbauer parameters", "of": {"nucleus": "119Sn"}, "method": {"name": "r²SCAN", "program": "dft", "known_error": "In our tests its isomer shifts missed 27 measured ones by 0.12 mm/s on average, and its splittings were typically a quarter off, and too large for tin(II)."}, "notes": ["The parameters are for atoms at rest. Velocities are for the γ ray of 23.87 keV. The splitting has the sign of eQVzz, for the excited level's tabulated quadrupole moment Q of −132 mb (Stone, IAEA, INDC(NDS)-0833, 2021).", "The isomer shift is against CaSnO₃ or SnO₂, from the density at the nucleus by a straight line that is fitted to the measured shifts of 27 sites. How well it ranks similar crystals hasn't been tested.", "Spin–orbit coupling is left out, which can move the gradients at and beside Sn. In our tests it moved some heavy elements' by next to nothing, and Bi's in Bi₂Se₃ by over half.", "The remaining notes are on the crystal's structure and ground state.", "r²SCAN puts grey tin, the reference for Sn, about 0.1 eV per atom too far below white tin, the metal (against the real difference in Mehl et al., arXiv:2010.07168). So a metal's formation energy can be about 0.1 eV too high for each Sn atom, as our fit to measured intermetallics also finds, with a wide scatter. That changes its energy above the hull only where elemental Sn is a competing phase."], "values": {"sites": {"Sn": {"isomer_shift_mm_per_s": 3.37, "quadrupole_splitting_mm_per_s": -0.11, "Vzz_1e21_V_per_m2": 1.24, "asymmetry": 0.41, "Vzz_axis": "towards a neighbouring Ga"}}}, "structure": {"cell": {"a": 5.208, "b": 12.586, "c": 6.825, "beta": 112.8}, "sites": [["Zn", "2a", 0, 0, 0], ["Zn", "4f", 0.25, 0.25, 0.5], ["Zn", "8j", 0.1096, 0.1132, 0.7225], ["Zn", "8j", 0.1909, 0.3216, 0.8538], ["Ga", "2b", 0, 0.5, 0], ["Sn", "2d", 0, 0.5, 0.5]], "relaxed_in": "r²SCAN", "starting_structure": "a calculated one from the Alexandria database"}, "ground_state": {"method": "r²SCAN", "program": "dft", "energy_above_hull_meV_per_atom": 101, "magnetic_order": "none"}, "notes_on_the_results": {"notes": ["At Sn, a coarser mesh of k-points changes the quadrupole splitting by 0.01 mm/s.", "By Löwdin's projections, Sn's valence shell holds 1.93 s and 3.01 p electrons, of which the p orbital along the axis of Vzz holds 0.88 electrons, and the two across it 1.07 each on average. These counts move charge from anions to cations, so they compare only between sites with like neighbours, and to about 0.03 electron. In our tests an imbalance of under 0.2 electron followed the gradient poorly. In a few test crystals an s electron was worth about +3.6 mm/s of shift, and a p electron −0.4."]}, "run_times": {"this_property": ["r²SCAN single point with electric field gradients, 2 runs (13 atoms): 15 s (450 k-points) and 38 s (900 k-points) on 16 vCPUs.", "r²SCAN single point (13 atoms, 450 k-points): 25 s on 16 vCPUs (AMD EPYC).", "Together these used 21 vCPU-minutes."]}}